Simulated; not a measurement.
{"formula": "Ca3NpO6", "space_group": "R-3", "property": "magnetic ground state among collinear orders", "method": {"name": "r²SCAN+U (U = 1 eV on Np)", "program": "dft", "known_error": "Our tests don't give its error for the magnetic order of a compound of Np or Pu, and it can choose the wrong order, or give one to a crystal that really has none."}, "notes": ["The moments are spins alone, and a site's is that within a sphere whose radius is about 0.4 of its atom's shortest bond.", "A label such as Np1 counts that element's sites, in the structure's order.", "The values with spin–orbit coupling rest on a further run, with no atom moved and the spins started along c. All the others leave it out. A small change in an actinide's spin doesn't show that the coupling matters little.", "The moments on neptunium are the spins alone, without the orbital moment, which opposes the spin and is usually as large or larger. The real moments on neptunium, and their order, may be quite different, or they may vanish.", "With spin–orbit coupling a gap in r²SCAN+U is usually too narrow, so it needn't be nearer the real one than the gap without."], "caution": "Some of these results are doubtful; see the notes after them.", "structure": {"cell": {"a": 9.594, "c": 11.343}, "sites": [["Ca", "18f", 0.0391, 0.2676, 0.21], ["Np", "3a", 0, 0, 0], ["Np", "3b", 0, 0, 0.5], ["O", "18f", 0.0263, 0.181, 0.8875], ["O", "18f", 0.0294, 0.1979, 0.4052]], "relaxed_in": "r²SCAN+U (U = 1 eV on Np)", "starting_structure": "a calculated one from the Alexandria database"}, "values": {"magnetic_order": "ferrimagnetic", "kind_of_order_is_decided_in_this_method": false, "net_moment_μB_per_formula_unit": 0.0, "site_moments_μB": {"Np1": 1.05, "Np2": -1.06, "O1": -0.05, "O2": 0.05}, "with_spin_orbit": {"sizes_of_spin_moments_μB": {"Np": 0.98}}, "without_it_on_the_same_k_points": {"sizes_of_spin_moments_μB": {"Np": 1.06}}, "list_of_orders": [{"order": "spins opposed in half of the Np1–Np2 pairs at 5.67 Å, half at 5.85 Å and all of the Np2–Np2 pairs at 6.71 Å", "energy_meV_per_magnetic_atom": -0.5}, {"order": "spins opposed in none of the Np1–Np2 pairs at 5.67 Å, 2/3 at 5.85 Å and 2/3 of the Np2–Np2 pairs at 6.71 Å", "energy_meV_per_magnetic_atom": -0.4}, {"order": "spins opposed in half of the Np1–Np2 pairs at 5.67 Å, half at 5.85 Å and none of the Np2–Np2 pairs at 6.71 Å", "energy_meV_per_magnetic_atom": -0.4}, {"order": "spins opposed in all of the Np1–Np2 pairs at 5.67 Å, 1/3 at 5.85 Å and 2/3 of the Np2–Np2 pairs at 6.71 Å", "energy_meV_per_magnetic_atom": -0.3}, {"order": "the ground state's order (spins opposed in all of the Np1–Np2 pairs at 5.67 Å, all at 5.85 Å and none of the Np2–Np2 pairs at 6.71 Å)", "energy_meV_per_magnetic_atom": -0.2}, {"order": "parallel spins", "energy_meV_per_magnetic_atom": 0}]}, "ground_state": {"method": "r²SCAN+U", "program": "dft", "energy_above_hull_meV_per_atom": 0}, "notes_on_the_results": {"notes": ["By their coarse meshes of k-points, the list's energies can be several meV off.", "The lowest orders that were compared lie within 1 meV per magnetic atom of each other, so in this method the crystal would order only below about 10 K, if at all, unless other pairs of spins couple more strongly.", "The magnetic order is undecided, since the lowest states are too close to rank with confidence. One of them has a net moment of 0.5 μB per formula unit, and the values are for another. Its opposed Np moments are equal, as in an antiferromagnet, and it counts as ferrimagnetic only because no symmetry relates their sites. Spins are opposed in all of the Np1–Np2 pairs at 5.67 Å and in all at 5.85 Å.", "No state is clearly lower than this one, of those found from eight collinear starts. The list's distances and energies, per Np, are from rougher runs with fewer k-points, on the structure relaxed from parallel spins. With the full k-points, and relaxed only where that promised a gain, this state lies 0.3 meV per Np below parallel spins. Relaxing this order promised next to no gain, so its structure is the one to which the parallel start relaxed. In the rougher runs, an opposed order at −0.5 meV per Np has a gap in r²SCAN+U that is 0.06 eV wider than parallel spins'. The list leaves out further states, from −0.2 up.", "The electrons with a U may settle in several states, and this is the lowest that a search found in this cell."]}}